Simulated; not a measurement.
{"formula": "K2AgNpCl8", "space_group": "P2/m", "property": "relaxed structure and formation energy", "method": {"name": "r²SCAN+U (U = 1 eV on Np)", "program": "dft", "known_error": "On 18 oxides and halides of Np and Pu in our tests, each left out of the fit of its elements' energies, it missed measured formation enthalpies by 0.04 eV per atom on average, but, partly against estimated enthalpies, it put some halides 0.05 to 0.27 too low."}, "notes": ["A learned potential took the relaxation's first steps, and DFT finished it. No distortion of lower symmetry was looked for, except any that an order of spins or orbitals brings, so the crystal may be unstable against one.", "The values with spin–orbit coupling rest on a further run, with no atom moved and the spins started along c. All the others leave it out.", "The hull is built from a list of measured and predicted phases of these elements, in the same method. Most of those were relaxed by a learned potential and then loosely by DFT, which in a few left the potential's cell as it was.", "The energies of the metals with a U, and of O₂, F₂ and Cl₂, each have a shift that is fitted to measured formation enthalpies.", "In our tests on halides, partly against estimated enthalpies, the method favoured trivalent Np too much, by up to 0.25 eV per atom, which bears on the energy above the hull.", "A label such as Cl1 counts that element's sites, in the structure's order.", "The formation energy is relative to bcc K, fcc Ag, Np's fitted energy and Cl₂'s fitted energy.", "Our list of phases has no other structure of this formula, so none was compared.", "The moments on neptunium are the spins alone, without the orbital moment, which opposes the spin and is usually as large or larger. The real moments on neptunium, and their order, may be quite different, or they may vanish.", "Neptunium has no stable isotope, so this crystal is radioactive.", "The formation energy isn't corrected for spin–orbit coupling.", "r²SCAN+U can choose the wrong magnetic order, or give one to a crystal that really has none."], "caution": "Some of these results are doubtful; see the notes after them.", "values": {"formation_energy_eV_per_atom": -1.723, "energy_above_hull_meV_per_atom": 69, "band_gap_eV": 0.41, "gap_is_direct": false, "least_direct_gap_eV": 0.62, "density_g_per_cm3": 3.13, "volume_Å3_per_atom": 31.25, "magnetic_order": "ferrimagnetic", "kind_of_order_is_decided_in_this_method": false, "net_moment_μB_per_formula_unit": 2.0, "band_gap_with_spin_orbit_eV": 0.4, "dimensions_of_bonding": 3, "is_polar": false, "nearest_neighbours_Å": {"Ag–Cl": 2.37, "Np–Cl": 2.59, "K–Cl": 3.06}, "neighbours": {"K": "6 Cl (4 at 3.06 and 2 at 3.21 Å) [KCl₆ octahedron, angles 82 to 99°]", "Ag": "6 Cl (2 at 2.37 and 4 at 2.86 Å, the nearest two 180° apart) [AgCl₆ octahedron, uneven bonds, angles 77 to 103°]", "Np": "6 Cl (2 at 2.59 and 4 at 2.64 Å) [NpCl₆ octahedron, angles 85 to 95°]", "Cl1": "1 Ag at 2.37 Å and 2 K at 3.06 Å", "Cl2": "1 Np at 2.59 Å and 2 K at 3.06 Å", "Cl3": "1 Np at 2.64 Å, 1 Ag at 2.86 Å and 1 K at 3.21 Å"}, "shortest_distances_of_other_pairs_Å": {"K–K": 3.99}, "lowest_mixture_of_other_formulas": [{"formula": "K2NpCl6", "space_group": "P2_1/c", "share_of_atoms": 0.75, "formation_energy_eV_per_atom": -2.22, "structure_is_from": "Alexandria"}, {"formula": "AgCl2", "space_group": "C2/m", "share_of_atoms": 0.25, "formation_energy_eV_per_atom": -0.508, "structure_is_by_analogy": true}], "energy_above_that_mixture_meV_per_atom": 69}, "structure": {"cell": {"a": 6.635, "b": 8.368, "c": 6.769, "beta": 93.82}, "sites": [["K", "2i", 0, 0.2385, 0], ["Ag", "1g", 0.5, 0, 0.5], ["Np", "1h", 0.5, 0.5, 0.5], ["Cl", "2m", 0.302, 0, 0.1952], ["Cl", "2n", 0.2862, 0.5, 0.1649], ["Cl", "4o", 0.2733, 0.2678, 0.6277]], "relaxed_in": "r²SCAN+U (U = 1 eV on Np)", "before_relaxation": {"source": "a calculated one from the Alexandria database", "space_group": "P2/m", "cell": {"a": 6.548, "b": 9.884, "c": 6.712, "beta": 97.59}, "sites": [["K", "2i", 0, 0.2303, 0], ["Ag", "1g", 0.5, 0, 0.5], ["Np", "1h", 0.5, 0.5, 0.5], ["Cl", "2m", 0.2517, 0, 0.2092], ["Cl", "2n", 0.2597, 0.5, 0.1678], ["Cl", "4o", 0.2863, 0.3167, 0.6313]]}}, "notes_on_the_results": {"notes": ["The crystal's relaxation moved far from the starting structure.", "Through its 6 Cl, Ag shares edges with 2 Np. Through its 6 Cl, Np shares edges with 2 Ag. That count leaves out K.", "The magnetic order is undecided, since the lowest states are too close to rank with confidence.", "The gap depends on the order: in r²SCAN+U and on the same k-points, another state, with opposed spins and no net moment, has a gap that is 0.22 eV wider.", "Occupations of the f shells' natural orbitals, out of 1 for each spin, with U = 1 eV on Np: Np, majority 1.00 × 2, 0.98, 0.16, 0.15, 0.13, 0.00 and minority 0.10 × 2, 0.09, 0.03 × 3, 0.00. These 5f orbitals are found without spin–orbit coupling, which would mix them, so the real states are combinations of them.", "The electrons with a U may settle in several states, and this is the lowest that a search found in this cell.", "The band gap runs from the top of the valence bands at the zone-boundary point k = (0.5, 0.5, 0) in the minority spin to the bottom of the conduction bands at Γ in the other. The least direct gap within one spin lies at the zone-boundary point k = (0, 0, 0.5). Here k is in the reciprocal axes of the conventional cell.", "Spin–orbit coupling changes the gap by at most a third, and on average narrows the direct gaps by under a third of the least one, so the bands are taken not to be inverted by it.", "The crystal has moments on Ag, which has no U, and in our tests on such compounds the gap in r²SCAN+U was typically a third of HSE06's."]}, "run_times": {"relaxation_and_ground_state": ["The learned potential PET-OMat, first guess at the structure, which DFT may not use (12 atoms): 10 s on 4 vCPUs (AMD EPYC).", "r²SCAN+U single point, 8 runs (12 atoms): from 17 s (16 k-points, spin-polarised, light settings) to 6.9 min (60 k-points, spin-polarised, light settings) on 4 vCPUs (Intel Xeon), summing to 23 min.", "r²SCAN+U single point, 25 runs (spin-polarised): from 29 s (12 atoms, 60 k-points, light settings) to 7.2 min (24 atoms, 54 k-points) on 16 vCPUs, summing to 56 min.", "r²SCAN+U search for the lowest filling of the orbitals, 2 runs (12 atoms, 8 k-points, spin-polarised, light settings): 2.0 to 2.3 min each on 4 vCPUs (Intel Xeon).", "r²SCAN+U relaxation, 2 runs (12 atoms, spin-polarised): 2.4 min (60 k-points, 2 steps) and 10 min (48 k-points, 21 steps) on 16 vCPUs (Intel Xeon).", "r²SCAN+U single point with band energies, 3 runs (12 atoms, spin-polarised): from 30 s (36 k-points, bands at 17 k-points) to 75 s (108 k-points, bands at 96 k-points) on 16 vCPUs (Intel Xeon), summing to 2.5 min.", "r²SCAN+U+SOC single point with band energies, 2 runs (12 atoms, 36 k-points): 1.9 min (bands at 17 k-points) and 17 min (with a search for the band edges over many further k-points) on 16 vCPUs (Intel Xeon).", "Together these used 26 vCPU-hours."]}}